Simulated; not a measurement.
{"formula": "BaPtSi", "space_group": "P2_13", "property": "core-level shift in X-ray photoemission", "of": {"line": "Pt 4f", "reference": "platinum, in space group 225"}, "method": {"name": "r²SCAN without spin–orbit coupling, with a core electron lifted to the Fermi level on one atom in a supercell of 24 atoms, and the valence electrons relaxed (ΔSCF). Our own script subtracts the reference crystal's result", "program": "VASP 6.6.1", "known_error": "In our tests on 43 lines of metals it missed the measured shifts by 0.3 eV on average, and Pd's and Pt's in intermetallics were about 0.6 too high."}, "notes": ["A positive shift is a higher binding energy than the reference's. The initial-state part is from the level's depth in the ground state, and the screening part is positive where the hole is screened less well than in the reference. Satellites, vibrations and surfaces are left out.", "The level's depth is from the crystal's own cell, and the screening part from two runs of the supercell with the same settings, with the hole and without. There the hole's atom is a species of its own, and the others may have softer PAW files.", "The reference was calculated at its measured structure."], "structure": {"cell": {"a": 6.677}, "sites": [["Ba", "4a", 0.3634, 0.3634, 0.3634], ["Pt", "4a", 0.0944, 0.0944, 0.0944], ["Si", "4a", 0.6528, 0.6528, 0.6528]], "relaxed_in": "r²SCAN", "starting_structure": "a calculated one from the Materials Project"}, "values": {"binding_energy_from_the_fermi_level_eV": 72.05, "binding_energy_shift_eV": 0.98, "initial_state_part_eV": 0.1, "screening_part_eV": 0.88, "counted_from": "the Fermi level", "reference_counted_from": "the Fermi level"}, "ground_state": {"method": "r²SCAN", "program": "our DFT code", "energy_above_hull_meV_per_atom": 0, "magnetic_order": "none"}, "run_times": {"this_property": ["VASP, r²SCAN ground state with its core levels, 2 runs: 17 s (1 atom, 24×24×24 k-mesh) and 2.0 min (12 atoms, 432 k-points) on 16 vCPUs (AMD EPYC).", "VASP, r²SCAN ΔSCF core-level binding energy from a ground state and a core-hole run, 2 runs (4×4×4 k-mesh): 4.0 min (24 atoms) and 4.8 min (27 atoms) on 16 vCPUs (AMD EPYC).", "Together these used 2.9 vCPU-hours.", "Its runs, timed or not, include those on its reference."]}}